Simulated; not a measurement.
{"material": "amorphous SiO₂/largely crystalline HfO₂ with an oxide layer of Ce", "family": "dipole layers between amorphous silica and largely crystalline hafnia", "design": {"dopant": "Ce", "codopant": null, "share": 50}, "added_cations_1e14_per_cm2": {"Ce": 7.26}, "method": "Learned potentials made this structure. NEP89 quenched the two films, and PET-MAD relaxed them, and then, with every mass set to 25 u, melted the middle of the stack at 5000 K, held it at 3200 K for 4.5 ps, cooled it to 1400 K in 9 ps and then to 100 K, and relaxed it. r²SCAN at 500 eV (PAW, Γ point, dipole correction) then relaxed it for up to 12 steps, towards 0.12 eV/Å. Atoms tagged 0 stayed where the potentials put them, and those tagged 2 moved as one body. The undoped stacks' and crystalline oxides' values were calculated beforehand in the DFT code, with the same PAW files. A threshold shift is the vacuum step of a blank, which is the same stack with a layer of HfO₂, less this stack's.", "check_against_measurements": "This method missed its check: for six elements, differences between mean shifts were 0.32 V off, where 0.25 was allowed and predicting no change gives 0.44. That supports a large change's direction, and not its size. The other quantities are unchecked. No measured shift was compared for Ce.", "limits": "There is no silicon channel, gate metal or fixed charge, and the layer was put at the interface by hand. The potentials have no explicit long-range electrostatics. PET-MAD's energies favour large dipoles more than r²SCAN's do, so it probably exaggerates differences between layers. The slab's free faces can set its gap. The melt's height is fixed by an assumed volume for each oxide, which the added thickness mostly repeats.", "note": "This is one small glass. Its step scatters from glass to glass by 0.6 to 1.2 V, depending on the layer, so only the mean of many is a prediction. A state's shares are as the DFT code divides it among the atoms, and another division would give other shares.", "zero_of_the_shifts": "The blank only adds HfO₂ to HfO₂, which should shift nothing, yet its vacuum step lies 0.26 ± 0.05 V from that of the stack with no layer, for an unknown cause. So the zero of these shifts is unsure by about that much, and those from the blank were mostly more negative than the measured ones.", "threshold_shift_of_all_cells_V": {"mean": -0.481, "standard_error": 0.057, "cells": 124, "mean_from_the_stack_with_no_layer": -0.22}, "r2SCAN": {"vacuum_step_hafnia_less_silica_eV": -2.16, "slab_gap_eV": 1.576, "highest_filled_state_shares": {"O": 0.93, "Si": 0.03, "Hf": 0.0, "Ce": 0.04}, "lowest_empty_state_shares": {"O": 0.04, "Si": 0.0, "Hf": 0.0, "Ce": 0.95}, "threshold_shift_V": 0.576, "largest_force_left_eV_per_angstrom": 0.419, "dopants": {"Ce": {"effective_coordination_number": 5.63, "oxygen_bond_angstrom": 2.255, "share_of_its_oxygens_on_Si": 0.47, "share_of_its_oxygens_on_Hf": 0.5}}, "Si_O_Si_bridges": 39, "oxygens_on_one_Si": 18, "O_O_bonds": 0}, "structure_from_the_learned_potentials": {"cell_angstrom": [10.5, 10.5, 30.0], "elements": "O O Si O O O O Si O O O Si O O O Si O Si Si O O O O O O O Si O Si Si O O O Si O O Si O Si O Si O O O O Si O O Si O Si O O O O Si O O Si O O Si Si O O Si Si O Si Si O O O Hf O Hf O Hf Hf Hf Hf Hf O O O O O Hf O O O O O O O Hf O Hf O Hf O Hf O O Hf O Hf O Hf O O O Hf O O O O Hf O O O O O Hf O Hf Hf O O O Hf O Hf O O O O Hf O Hf O O O O O Ce O O O O O O O Ce O Ce O O O O Ce Ce Ce O O O Ce Ce", "tags": "011101100111100111110100110110010101000001100110000011000111101100001101111222121222221211121211222122211122121111222122121211211211111122222121111111111111111111111111", "positions_angstrom": [[8.967, 6.445, 8.522], [6.006, 7.766, 12.483], [2.276, 3.259, 12.177], [5.032, 6.666, 10.154], [9.405, 0.626, 8.408], [8.196, 3.139, 12.002], [9.303, 5.093, 10.705], [9.169, 3.607, 6.654], [5.308, 5.463, 5.695], [4.226, 1.827, 15.197], [9.808, 4.79, 13.297], [7.046, 6.951, 13.491], [2.913, 8.413, 12.555], [7.286, 8.563, 8.286], [1.901, 3.538, 7.935], [0.828, 0.726, 13.183], [7.184, 0.341, 9.386], [2.068, 4.308, 9.335], [8.752, 0.036, 9.732], [2.702, 9.456, 9.989], [4.008, 9.13, 7.775], [3.636, 4.726, 9.47], [6.119, 5.39, 8.127], [0.86, 5.498, 9.196], [5.436, 9.155, 10.378], [6.58, 0.873, 16.36], [3.455, 10.267, 8.771], [7.466, 5.614, 12.677], [1.944, 9.037, 11.356], [6.698, 5.622, 6.576], [3.082, 10.198, 5.613], [9.025, 0.605, 11.184], [2.336, 0.606, 7.947], [4.998, 0.597, 15.931], [7.866, 4.524, 6.228], [1.183, 10.371, 11.853], [9.377, 0.523, 6.782], [7.292, 7.122, 6.22], [1.704, 3.716, 6.333], [3.676, 7.601, 5.48], [1.979, 0.696, 6.352], [2.482, 2.118, 19.359], [6.295, 2.335, 13.82], [3.804, 6.419, 7.659], [4.608, 0.813, 9.293], [4.777, 2.831, 14.014], [6.072, 0.792, 11.704], [8.884, 2.026, 6.329], [8.414, 7.812, 9.197], [9.402, 3.874, 8.239], [4.685, 5.792, 8.85], [0.396, 0.261, 6.204], [1.191, 2.298, 12.898], [4.899, 4.323, 14.634], [2.661, 4.949, 5.77], [9.754, 5.168, 9.144], [0.123, 4.007, 5.971], [0.594, 1.506, 17.315], [7.625, 2.058, 16.744], [3.761, 2.833, 12.716], [7.536, 7.396, 10.503], [7.172, 8.71, 6.652], [8.654, 4.639, 12.122], [5.146, 9.846, 14.893], [8.358, 9.813, 6.283], [4.127, 9.036, 6.158], [3.829, 6.07, 6.077], [2.122, 2.226, 5.776], [5.998, 7.748, 10.844], [5.827, 0.229, 10.238], [5.762, 9.239, 5.986], [9.376, 8.993, 9.667], [9.174, 7.068, 18.67], [7.119, 3.27, 19.266], [0.291, 4.57, 20.821], [3.794, 9.494, 22.986], [0.292, 5.613, 24.466], [2.041, 1.658, 24.089], [3.815, 3.547, 18.915], [7.289, 4.25, 22.996], [5.461, 5.96, 20.504], [2.042, 6.91, 24.094], [9.032, 5.66, 22.514], [7.294, 8.058, 24.52], [9.03, 0.41, 22.502], [0.292, 8.056, 24.516], [5.727, 9.509, 18.921], [0.291, 4.247, 22.991], [9.047, 9.72, 18.924], [5.609, 4.797, 18.892], [5.259, 2.135, 19.345], [5.545, 8.38, 22.705], [0.144, 6.34, 15.29], [2.041, 5.659, 22.51], [8.327, 1.795, 18.231], [7.492, 8.465, 18.886], [7.289, 2.805, 24.518], [7.291, 9.496, 22.986], [9.038, 3.134, 22.702], [9.089, 5.774, 20.335], [9.041, 8.38, 22.702], [0.29, 9.495, 22.987], [7.286, 0.363, 24.46], [3.848, 7.089, 20.204], [8.942, 7.468, 16.017], [0.267, 9.713, 20.846], [9.037, 1.66, 24.088], [5.54, 3.134, 22.704], [0.208, 8.419, 19.028], [5.543, 5.662, 22.512], [0.597, 4.172, 16.607], [2.032, 4.82, 12.56], [9.618, 4.377, 15.296], [2.031, 4.693, 18.835], [3.793, 0.36, 24.459], [2.043, 3.131, 22.699], [0.292, 2.803, 24.511], [8.969, 0.568, 20.402], [5.539, 0.411, 22.5], [3.792, 8.055, 24.516], [5.973, 6.772, 14.698], [2.042, 8.38, 22.702], [7.265, 4.542, 20.915], [5.543, 6.909, 24.098], [3.766, 10.164, 20.763], [1.891, 0.521, 20.368], [5.54, 1.656, 24.089], [10.36, 8.695, 16.864], [0.106, 1.71, 20.331], [0.284, 0.363, 24.459], [5.655, 0.433, 20.378], [8.668, 2.587, 15.629], [2.002, 5.986, 20.367], [7.319, 9.717, 20.877], [3.988, 0.172, 17.136], [7.364, 1.76, 20.643], [7.288, 5.613, 24.476], [9.04, 6.911, 24.098], [3.788, 2.803, 24.518], [3.792, 4.247, 22.993], [2.039, 0.408, 22.506], [0.289, 7.072, 20.606], [3.792, 5.613, 24.468], [4.342, 6.876, 17.016], [8.212, 5.518, 16.027], [7.852, 1.256, 12.875], [7.285, 7.998, 17.008], [1.816, 7.183, 18.536], [8.89, 4.325, 18.941], [3.74, 4.244, 17.038], [6.682, 3.324, 17.178], [9.843, 0.625, 13.794], [1.848, 0.127, 14.325], [1.366, 10.384, 16.344], [7.147, 7.011, 20.238], [5.716, 5.223, 16.334], [1.923, 3.256, 10.572], [1.785, 9.817, 18.728], [2.639, 8.575, 16.221], [2.743, 6.444, 14.581], [3.756, 8.639, 18.195], [4.088, 8.15, 14.374], [0.326, 3.13, 18.637], [0.9, 7.767, 11.334], [3.785, 4.515, 20.82], [8.337, 7.731, 14.103], [2.155, 5.872, 16.628], [1.067, 6.537, 13.055]]}, "structure_after_r2SCAN": {"cell_angstrom": [10.5, 10.5, 30.0], "elements": "O O Si O O O O Si O O O Si O O O Si O Si Si O O O O O O O Si O Si Si O O O Si O O Si O Si O Si O O O O Si O O Si O Si O O O O Si O O Si O O Si Si O O Si Si O Si Si O O O Hf O Hf O Hf Hf Hf Hf Hf O O O O O Hf O O O O O O O Hf O Hf O Hf O Hf O O Hf O Hf O Hf O O O Hf O O O O Hf O O O O O Hf O Hf Hf O O O Hf O Hf O O O O Hf O Hf O O O O O Ce O O O O O O O Ce O Ce O O O O Ce Ce Ce O O O Ce Ce", "tags": "011101100111100111110100110110010101000001100110000011000111101100001101111222121222221211121211222122211122121111222122121211211211111122222121111111111111111111111111", "positions_angstrom": [[8.967, 6.445, 8.522], [5.895, 7.875, 12.394], [2.266, 3.328, 12.158], [4.991, 6.691, 10.138], [9.405, 0.626, 8.408], [8.18, 3.275, 12.141], [9.232, 5.139, 10.697], [9.169, 3.607, 6.654], [5.308, 5.463, 5.695], [4.19, 2.104, 15.175], [9.792, 5.009, 13.268], [6.828, 7.159, 13.499], [2.832, 8.458, 12.571], [7.286, 8.563, 8.286], [1.901, 3.538, 7.935], [1.049, 0.713, 13.219], [7.206, 0.392, 9.379], [2.066, 4.32, 9.319], [8.759, 0.06, 9.746], [2.712, 9.48, 9.999], [4.008, 9.13, 7.775], [3.634, 4.722, 9.471], [6.119, 5.39, 8.127], [0.86, 5.498, 9.196], [5.467, 9.186, 10.283], [6.509, 1.136, 16.303], [3.455, 10.267, 8.771], [7.414, 5.773, 12.816], [1.921, 9.056, 11.325], [6.698, 5.622, 6.576], [3.082, 10.198, 5.613], [8.99, 0.646, 11.22], [2.336, 0.606, 7.947], [5.025, 0.788, 15.663], [7.866, 4.524, 6.228], [1.136, 10.373, 11.852], [9.377, 0.523, 6.782], [7.292, 7.122, 6.22], [1.704, 3.716, 6.333], [3.676, 7.601, 5.48], [1.979, 0.696, 6.352], [2.136, 2.501, 19.241], [6.235, 2.508, 13.763], [3.804, 6.419, 7.659], [4.608, 0.813, 9.293], [4.736, 3.052, 13.945], [6.069, 0.847, 11.659], [8.884, 2.026, 6.329], [8.414, 7.812, 9.197], [9.402, 3.874, 8.239], [4.685, 5.792, 8.85], [0.396, 0.261, 6.204], [1.275, 2.291, 12.909], [4.829, 4.561, 14.511], [2.661, 4.949, 5.77], [9.754, 5.168, 9.144], [0.123, 4.007, 5.971], [0.311, 1.838, 17.196], [7.416, 2.425, 16.714], [3.784, 2.958, 12.619], [7.515, 7.378, 10.487], [7.172, 8.71, 6.652], [8.584, 4.806, 12.148], [5.27, 10.203, 14.478], [8.358, 9.813, 6.283], [4.127, 9.036, 6.158], [3.829, 6.07, 6.077], [2.122, 2.226, 5.776], [5.978, 7.773, 10.784], [5.839, 0.252, 10.196], [5.762, 9.239, 5.986], [9.346, 9.005, 9.715], [8.808, 7.49, 18.623], [6.776, 3.684, 19.196], [-0.074, 5.008, 20.777], [3.412, 9.956, 22.93], [-0.089, 6.075, 24.41], [1.66, 2.12, 24.033], [3.451, 3.967, 18.842], [6.908, 4.712, 22.94], [5.099, 6.349, 20.438], [1.661, 7.372, 24.038], [8.651, 6.122, 22.458], [6.913, 8.52, 24.464], [8.648, 0.872, 22.446], [-0.09, 8.518, 24.46], [5.347, 9.932, 18.904], [-0.09, 4.709, 22.935], [8.673, 10.138, 18.872], [5.26, 5.175, 18.815], [4.885, 2.534, 19.258], [5.163, 8.842, 22.649], [-0.135, 6.705, 15.256], [1.659, 6.121, 22.454], [8.088, 2.211, 18.227], [7.111, 8.9, 18.825], [6.908, 3.267, 24.462], [6.91, 9.958, 22.93], [8.657, 3.596, 22.646], [8.716, 6.194, 20.276], [8.659, 8.842, 22.646], [-0.091, 9.957, 22.931], [6.905, 0.825, 24.404], [3.489, 7.491, 20.162], [8.584, 7.807, 16.011], [-0.099, 10.148, 20.784], [8.656, 2.121, 24.032], [5.158, 3.595, 22.648], [-0.157, 8.85, 19.012], [5.162, 6.124, 22.456], [0.278, 4.545, 16.562], [1.998, 4.858, 12.612], [9.339, 4.773, 15.25], [1.663, 5.084, 18.78], [3.412, 0.822, 24.403], [1.662, 3.592, 22.643], [-0.09, 3.265, 24.455], [8.6, 1.009, 20.333], [5.157, 0.872, 22.444], [3.411, 8.517, 24.46], [5.714, 7.081, 14.695], [1.66, 8.842, 22.646], [6.88, 4.968, 20.852], [5.162, 7.371, 24.042], [3.389, 10.592, 20.707], [1.526, 0.944, 20.293], [5.158, 2.118, 24.033], [9.97, 9.074, 16.836], [-0.246, 2.127, 20.248], [-0.098, 0.824, 24.403], [5.282, 0.866, 20.327], [8.484, 2.948, 15.619], [1.599, 6.378, 20.317], [6.96, 10.158, 20.824], [3.973, 0.008, 16.651], [6.988, 2.193, 20.58], [6.907, 6.075, 24.42], [8.659, 7.372, 24.042], [3.407, 3.264, 24.462], [3.41, 4.709, 22.937], [1.657, 0.87, 22.45], [-0.103, 7.507, 20.582], [3.41, 6.074, 24.412], [4.047, 7.317, 17.097], [7.907, 5.866, 16.014], [7.749, 1.34, 12.859], [6.945, 8.439, 16.946], [1.428, 7.586, 18.55], [8.546, 4.737, 18.899], [3.395, 4.646, 16.956], [6.401, 3.649, 17.099], [10.214, 0.554, 14.137], [2.201, 0.11, 14.242], [0.867, 10.651, 16.129], [6.756, 7.429, 20.155], [5.353, 5.574, 16.256], [1.872, 3.304, 10.576], [1.434, 10.234, 18.648], [2.104, 8.738, 16.221], [2.593, 6.698, 14.646], [3.38, 9.006, 18.219], [3.751, 8.71, 14.56], [-0.022, 3.476, 18.503], [0.883, 7.791, 11.263], [3.422, 4.921, 20.758], [8.058, 8.051, 14.1], [1.773, 6.329, 16.612], [1.081, 6.636, 13.028]]}, "run_times": ["melt and quench of 2 cells with the learned potential PET-MAD, 64 runs (168 atoms): 2,114 to 5,692 s each on 4 vCPUs (AMD EPYC, Intel Xeon).", "r²SCAN relaxation, 128 runs (168 atoms): 595 to 18,327 s each on 16 vCPUs (AMD EPYC, Intel Xeon).", "HSE06 single point, 4 runs (168 atoms): 548 to 1,435 s each on 16 vCPUs (AMD EPYC, Intel Xeon)."]}